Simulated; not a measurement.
{"formula": "NiCoTe2", "space_group": "P-4m2", "property": "band gap", "method": {"name": "HSE06, without phonons or spin–orbit coupling", "program": "dft", "known_error": "In our tests HSE06 left no gap in two magnets that are measured to have one of about 1 eV or more."}, "notes": ["The calculation keeps the crystal's symmetry, so it could miss a gap that needs orbitals or charges to order, or atoms to pair.", "The remaining notes are on the crystal's structure and ground state.", "r²SCAN+rVV10 can give a metal moments that are too large, or that the real one lacks, and can choose the wrong order.", "r²SCAN puts the magnetic metals Cr, Fe and Co too low in energy beside many of their compounds, so this crystal's energy above the hull may be too high."], "caution": "Some of these results are doubtful; see the notes after them.", "structure": {"cell": {"a": 3.78, "c": 6}, "sites": [["Ni", "1a", 0, 0, 0], ["Co", "1b", 0.5, 0.5, 0], ["Te", "2g", 0, 0.5, 0.2716]], "relaxed_in": "r²SCAN+rVV10", "starting_structure": "a calculated one from the Alexandria database"}, "values": {"band_gap_eV": 0.0}, "ground_state": {"method": "r²SCAN+rVV10", "program": "dft", "energy_above_hull_meV_per_atom": 107, "band_gap_eV": 0.0, "band_gap_with_spin_orbit_eV": 0.0, "magnetic_order": "antiferromagnetic"}, "notes_on_the_results": {"notes": ["HSE06's state is the lower of two that were found with the d or f orbitals filled differently, by 53 meV per atom.", "The moments change markedly in HSE06: one on Ni is 0.83 μB, against 0.00 μB in r²SCAN+rVV10."]}, "run_times": {"this_property": ["HSE06 single point with band energies, 2 runs (8 atoms, 75 k-points, bands at 9 k-points, spin-polarised): 2.7 to 5.0 min each on 16 vCPUs (Intel Xeon).", "PBEsol+U single point, 3 runs (8 atoms, 16 k-points, spin-polarised): 12 to 16 s each on 4 vCPUs (Intel Xeon), summing to 40 s.", "PBEsol+U search for the lowest filling of the orbitals (8 atoms, 16 k-points, spin-polarised, light settings): 6.8 min on 4 vCPUs (Intel Xeon).", "PBEsol+U single point (8 atoms, 16 k-points, spin-polarised): 14 s on 4 vCPUs (Intel Xeon).", "Together these used 2.6 vCPU-hours."]}}